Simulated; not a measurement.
{"formula": "Cu2TiGa", "space_group": "F-43m", "property": "plasma frequency and Fermi velocity", "method": {"name": "r²SCAN", "program": "The DFT code and BoltzTraP2 26.3.1", "known_error": "In our tests on 28 metals, its plasma frequencies missed the measured ones by 13% in the median and were mostly too high, most of all in the magnets Fe and FeSn, at 1.7 and 2.6 times the measured."}, "notes": ["BoltzTraP2 interpolated the bands from 145 irreducible k-points. The sums over the Fermi surface are at 300 K, without spin–orbit coupling. The plasma frequency is Drude's, unscreened. All electrons are taken to have one mean free path λ, which isn't calculated. Correlations that make electrons heavier are left out."], "caution": "The crystal's structure or ground state is in some doubt; see the notes after the results.", "values": {"plasma_frequency_eV": 4.42, "rms_fermi_velocity_1e5_m_per_s": 4.46, "resistivity_times_mean_free_path_1e-16_ohm_m2": 11.6}, "structure": {"cell": {"a": 5.98}, "sites": [["Cu", "4a", 0, 0, 0], ["Cu", "4c", 0.25, 0.25, 0.25], ["Ti", "4b", 0.5, 0.5, 0.5], ["Ga", "4d", 0.75, 0.75, 0.75]], "relaxed_in": "r²SCAN", "starting_structure": "a calculated one from the Open Quantum Materials Database"}, "ground_state": {"method": "r²SCAN", "program": "dft", "energy_above_hull_meV_per_atom": 81, "magnetic_order": "none"}, "notes_on_the_results": {"notes": ["On their own k-mesh, these sums have 0.50 states per eV and atom at the Fermi level.", "The remaining notes are on the crystal's structure and ground state.", "Another structure of this formula, one from the Materials Project in space group Fm-3m, lies 62 meV per atom below the crystal."]}, "run_times": {"this_property": ["r²SCAN single point with band energies, 3 runs (4 atoms, 9×9×9 k-mesh): from 5 s (bands at 145 k-points) to 30 s (bands at 320 k-points) on 4 vCPUs (Intel Xeon), summing to 49 s.", "BoltzTraP2, band interpolation and Boltzmann transport, 2 runs (4 atoms, 3 bands): 5 s (56 irreducible k-points) and 5 s (145 irreducible k-points) on 4 vCPUs (Intel Xeon).", "Together these used 3.9 vCPU-minutes."]}}